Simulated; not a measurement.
{"formula": "ScZn2Ge", "space_group": "P4/mmm", "property": "Bader charges", "method": {"name": "r²SCAN, with Bader's analysis of the density", "program": "our DFT code", "known_error": "In our tests on over 100 crystals, our DFT code's and VASP's mean charges of an element differed by 0.01 e in the median, and by about 0.3 e at most, in perchlorates, where our DFT code's match a calculation with all the electrons."}, "notes": ["A Bader charge is not an oxidation state: in a salt it's usually smaller, and in an alloy it also counts how the atoms share the space.", "Our own script averages the atoms' charges, and gives any maximum of the density on a bond between two like atoms of a non-metal or metalloid to those atoms.", "Electrons between the atoms, as in an electride, count as an atom's unless the density has a maximum there."], "structure": {"cell": {"a": 3.941, "c": 4.203}, "sites": [["Sc", "1a", 0, 0, 0], ["Zn", "2e", 0, 0.5, 0.5], ["Ge", "1c", 0.5, 0.5, 0]], "relaxed_in": "r²SCAN", "starting_structure": "a calculated one from the Alexandria database"}, "values": {"mean_charges_e": {"Sc": 1.45, "Zn": -0.23, "Ge": -0.99}, "mean_basin_volumes_Å3": {"Sc": 11.0, "Zn": 16.3, "Ge": 21.7}}, "ground_state": {"method": "r²SCAN", "program": "our DFT code", "energy_above_hull_meV_per_atom": 37, "magnetic_order": "none"}, "run_times": {"this_property": ["Our DFT code, r²SCAN single point with Bader charges (4 atoms, 3,168 k-points): 25 s on 4 vCPUs (Intel Xeon)."]}}